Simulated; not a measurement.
{"material": "amorphous Si₂N₂O", "defect": "N in place of O", "method": "These results are calculated by density functional theory, in the hybrid HSE06 unless a key names another functional. The film is modelled by 6 periodic cells, with no surface, which were chosen from 32 for a low energy, a wide gap and few dangling bonds. First the learned potential PET-MAD-S 1.6 quenched 1 from the melt at about 60 K/ps, with springs to keep hot anions from pairing; learned NEP potentials quenched 5 from the melt at about 4 K/ps and a chosen density, with springs against gas molecules, and the learned PET-MAD-S 1.6 annealed those. r²SCAN then aged each by keeping whichever of over 100 local disturbances lowered it, and r²SCAN+rVV10 relaxed it to zero stress. Plain r²SCAN then relaxed its atoms once more. Each site is a random O atom of a cell. The film only relaxes about the defect, and isn't melted or annealed with it, so an impurity that was there during growth may be bonded otherwise. Our plane-wave PAW DFT code relaxed each charge at fixed volume and spin, first in r²SCAN (500 eV) from distorted starts and from the neighbouring charges' structures, and then in HSE06 (450 eV) from the best of those, at the k-point (¼, ¼, ¼), with Γ too for the band edges. Spin–orbit coupling and zero-point motion are left out. Charged cells have Kumagai and Oba's correction, and vertical levels that of Gake et al., both in our own code, with the film's dielectric constants from perturbation theory in r²SCAN, at Γ in one to three of its cells.", "known_error": "In our tests, mostly on vacancies, H and main-group guests in oxides and nitrides, a site's thermodynamic level in HSE06 moved by 0.05 eV in VASP at the same structures (root mean square), by 0.2 in a cell four times as large, and by 0.2 with 60% more starts, which moved a mean of six sites by 0.1. Most hardly moved, and a few by 1 eV or more. Those starts moved HSE06's vertical levels by 0.4 eV, and formation energies in both HSE06 and r²SCAN by 0.2, apart from two sites in Si₃N₄. Where we compared them, HSE06's gaps of such cells lay from about 1.5 eV under measured ones (SiO₂ and AlN) to about 1 over (Nb₂O₅), so whether a level near an edge is in a real film's gap isn't settled.", "check_against_measurements": "We found no measured level of an identified defect in an amorphous nitride. In HSE06, eleven vertical levels in amorphous oxides were 0.9 eV from measured absorption, photoemission and detrapping energies (root mean square), which misses our bar of 0.6, though an absorption also has the attraction that these leave out. The error in a change was 1.2 eV, against 2.1 for predicting none. HSE06's thermodynamic levels in two silicate glasses failed against redox potentials in melts: under 80% of pairs were in order, and changes were worse than predicting none. A melt compensates each charge and these cells don't, and the errors follow the defect's charge, by about 1 eV for each unit.", "definitions": "A level is the Fermi level at which two relaxed charges are equal in energy, whatever barrier lies between them. A vertical level keeps the atoms of its first charge, and has no attraction between electron and hole. Each method's edges are its own highest filled and lowest empty levels of the same cell with nothing added. They can be tail states, and they and the film's own traps can lie on the miscoordinated atoms that a fast quench leaves. U is the level at which a charge gains an electron less that at which it loses one. It is given only at sites where every carrier is on or beside the defect, so its mean needn't be the difference of the mean levels. A carrier counts as spread if under about half of it lies in a sphere of 15 atoms' volume. So small a cell can't hold a shallow, hydrogen-like state. A state with no unpaired electron is spin-restricted. Each method has its own state of each charge, which is the lowest that it found, except that one with a spread carrier has to be 0.7 eV lower to count, and one with a carrier trapped elsewhere 0.5 eV. Charges that weren't tried can be lower, as the film itself can trap further carriers. A bond is any contact within 0.45 Å of the covalent radii's sum that no third atom bridges at over 80°. Formation energies have the Fermi level at the method's own valence edge, and exchange atoms with N₂ molecules and O₂ molecules. They leave out what the glass itself gained, where undoing the defect shows a gain. An atom's spin or share is that in its Voronoi cell.", "charges_tried": ["+1", "0", "−1"], "site": "3 of 6", "place_angstrom": [6.74, 9.43, 1.44], "bonds_of_the_O_that_was_there_in_r2scan": "Si at 1.59, Si at 1.62 Å", "the_host_cells_atoms_by_number_of_bonds_in_r2scan": {"N": {"2": 1, "3": 42, "4": 1}, "O": {"2": 22}, "Si": {"4": 44}}, "structure_before_relaxing_made_from_the_r2scan_host": {"lattice_angstrom": [[10.882, 0.043, 0.028], [0.043, 10.531, -0.112], [0.028, -0.112, 10.928]], "positions_angstrom": {"N1": [3.54, 1.75, 7.59], "N2": [4.37, 1.35, 4.31], "N3": [6.91, 5.54, 5.62], "N4": [8.77, 7.48, 9.7], "N5": [7.25, 0.51, 3.97], "N6": [9.35, 7.92, 1.51], "N7": [2.83, 6.59, 3.69], "N8": [6.58, 8.0, 3.61], "N9": [4.87, 3.47, 5.88], "N10": [1.33, 0.74, 10.61], "N11": [2.66, 8.43, 6.0], "N12": [3.5, 10.51, 1.54], "N13": [9.22, 5.3, 0.28], "N14": [0.47, 10.29, 5.78], "N15": [8.69, 10.05, 10.65], "N16": [6.85, 6.48, 1.31], "N17": [10.92, 7.11, 3.71], "N18": [3.89, 5.09, 1.37], "N19": [2.04, 6.16, 10.32], "N20": [1.95, 9.88, 8.11], "N21": [6.34, 1.31, 6.62], "N22": [5.47, 5.63, 9.98], "N23": [1.88, 7.98, 1.6], "N24": [10.77, 5.55, 8.6], "N25": [2.93, 4.0, 3.85], "N26": [4.69, 7.68, 1.34], "N27": [8.09, 1.67, 8.77], "N28": [4.8, 7.43, 5.56], "N29": [6.72, 2.89, 4.08], "N30": [7.58, 9.65, 8.17], "N31": [2.05, 2.85, 5.73], "N32": [10.25, -0.04, 8.55], "N33": [5.35, 5.42, 3.75], "N34": [8.02, 5.11, 8.52], "N35": [9.54, 5.86, 6.01], "N36": [0.86, 2.49, 1.92], "N37": [0.3, 8.65, 10.29], "N38": [3.69, 9.12, 3.49], "N39": [1.55, 3.73, 10.6], "N40": [7.3, 3.44, 10.73], "N41": [10.88, 4.27, 4.09], "N42": [4.73, 9.72, 7.41], "N43": [5.84, 3.13, 8.7], "N44": [8.96, 3.05, 2.29], "O45": [6.29, 0.71, 10.39], "O46": [0.34, 7.77, 7.07], "O47": [1.95, 0.72, 3.89], "O48": [6.03, 8.27, 9.91], "O49": [2.86, 8.91, 10.51], "O50": [10.34, 1.63, 4.09], "O51": [3.95, 7.26, 8.25], "O52": [1.28, 5.48, 6.0], "O53": [9.19, 1.22, 6.46], "O54": [0.64, 2.01, 7.7], "O55": [7.22, 1.41, 1.57], "O56": [8.78, 5.78, 3.1], "O57": [8.95, 8.87, 4.18], "O58": [8.04, 3.49, 6.53], "O59": [10.03, 2.57, 10.71], "O60": [1.28, 5.42, 1.89], "O61": [6.84, 9.31, 5.75], "O62": [6.55, 7.17, 7.9], "O63": [3.84, 0.51, 9.84], "O64": [0.08, 9.72, 2.98], "O65": [2.2, 4.15, 8.12], "Si66": [9.97, 5.73, 4.25], "Si67": [1.35, 4.88, 9.32], "Si68": [1.69, 7.78, 10.83], "Si69": [1.44, 6.79, 2.74], "Si70": [4.1, 8.18, 6.9], "Si71": [7.39, 8.16, 8.93], "Si72": [6.05, 1.45, 4.75], "Si73": [6.26, 7.97, 1.94], "Si74": [8.14, 5.13, 6.73], "Si75": [8.88, 3.58, 0.58], "Si76": [2.27, 5.05, 0.65], "Si77": [10.57, 2.9, 3.01], "Si78": [2.83, 0.15, 0.1], "Si79": [5.19, 6.1, 0.76], "Si80": [2.08, 2.7, 7.38], "Si81": [3.43, 8.73, 1.81], "Si82": [6.05, 4.27, 4.82], "Si83": [6.04, 6.73, 4.68], "Si84": [7.97, 2.02, 7.12], "Si85": [0.76, 10.09, 9.39], "Si86": [3.78, 5.25, 3.12], "Si87": [1.28, 9.05, 6.69], "Si88": [0.08, 6.16, 6.92], "Si89": [3.43, 7.88, 4.6], "Si90": [3.47, 0.17, 8.29], "Si91": [5.33, 7.04, 9.05], "Si92": [7.73, 2.02, 2.98], "Si93": [10.62, 0.82, 7.11], "Si94": [6.78, 2.12, 9.77], "Si95": [1.5, 4.24, 4.89], "Si96": [6.36, 10.09, 7.05], "Si97": [6.67, 4.49, 9.46], "Si98": [7.17, 0.12, 0.64], "Si99": [3.39, 0.25, 3.37], "Si100": [0.43, 0.3, 4.22], "Si101": [3.54, 2.79, 4.89], "Si102": [10.03, 8.44, 3.06], "Si103": [8.55, 6.32, 1.54], "Si104": [0.7, 2.42, 0.31], "Si105": [5.05, 2.54, 7.3], "Si106": [9.27, 5.8, 9.52], "Si107": [8.68, 0.1, 9.11], "Si108": [9.56, 8.53, 10.86], "Si109": [7.42, 9.37, 4.25], "N110": [6.74, 9.43, 1.44]}}, "gap_in_hse06_ev": 4.23, "gap_in_r2scan_ev": 3.28, "levels": [{"charges": "+1/0", "above_valence_edge_in_hse06_ev": -0.54, "below_conduction_edge_in_hse06_ev": 4.77, "above_valence_edge_in_r2scan_ev": -1.26, "notes_on_hse06": ["Here it lies below the valence edge, so charge +1 is at best metastable.", "Here a carrier lies mainly on the film's atoms beyond the defect's first neighbours at charge 0, in a trap that the film has anyway or that the defect made."]}, {"charges": "0/−1", "above_valence_edge_in_hse06_ev": 0.69, "below_conduction_edge_in_hse06_ev": 3.54, "above_valence_edge_in_r2scan_ev": 0.1, "notes_on_hse06": ["Here a carrier lies mainly on the film's atoms beyond the defect's first neighbours at charge 0, in a trap that the film has anyway or that the defect made."]}], "states_in_hse06": [{"charge": "+1", "unpaired_electrons": 0, "carriers": "on or beside the defect", "formation_energy_in_hse06_ev": 5.13, "formation_energy_in_r2scan_ev": 5.83, "correction_included_in_hse06_ev": 0.26, "bonds_of_the_added_N": "N at 1.51, Si at 1.75, Si at 1.79 Å", "new_bonds_between_anions": ["N5–N110 at 1.51 Å"], "other_minima": [{"uncorrected_energy_over_this_in_hse06_ev": -0.22, "unpaired_electrons": 2, "carriers": "some trapped elsewhere in the film"}, {"uncorrected_energy_over_this_in_hse06_ev": -0.06, "unpaired_electrons": 2, "carriers": "some trapped elsewhere in the film"}], "unpaired_electrons_tried_in_either_method": [0, 2], "starts": {"HSE06": 3, "r²SCAN": 12}, "largest_force_ev_per_angstrom": 0.045, "relaxed_positions_of_atoms_that_moved_over_0.15_angstrom": {"N2": [4.29, 1.38, 4.16], "N3": [6.92, 5.36, 5.64], "N5": [6.66, -0.2, 3.61], "N8": [6.56, 7.68, 3.73], "N9": [4.94, 3.33, 5.83], "N29": [6.99, 2.58, 4.09], "N33": [5.38, 5.16, 3.76], "N44": [9.12, 3.46, 2.22], "O45": [6.43, 0.96, 10.96], "O47": [1.78, 0.8, 3.86], "O50": [10.01, 1.75, 3.89], "O55": [8.19, 1.12, 2.02], "O61": [6.94, 9.18, 5.88], "O64": [-0.07, 9.8, 2.97], "Si72": [5.98, 1.19, 4.42], "Si73": [6.2, 8.02, 2.11], "Si75": [8.94, 3.73, 0.5], "Si77": [10.73, 3.2, 2.85], "Si82": [6.17, 4.03, 4.82], "Si83": [5.96, 6.47, 4.75], "Si92": [8.42, 2.22, 3.13], "Si98": [7.38, 0.18, 1.01], "Si99": [3.22, 0.28, 3.33], "Si100": [0.26, 0.37, 4.2], "Si109": [7.35, 9.0, 4.37], "N110": [6.58, 9.77, 2.11]}}, {"charge": "0", "unpaired_electrons": 1, "carriers": "some trapped elsewhere in the film", "lowest_of_the_charges_tried_at_fermi_levels": "below 0.69 eV", "formation_energy_in_hse06_ev": 4.59, "formation_energy_in_r2scan_ev": 4.58, "bonds_of_the_added_N": "Si at 1.67, Si at 1.67, Si at 2.02 Å", "atoms_with_most_spin": [{"atom": "N36", "spin": 0.84, "from_the_added_atom_angstrom": 6.1, "bonds": "Si at 1.72, Si at 1.72 Å"}], "other_minima": [{"uncorrected_energy_over_this_in_hse06_ev": 0.86, "unpaired_electrons": 1, "carriers": "on or beside the defect"}], "unpaired_electrons_tried_in_either_method": [1], "starts": {"HSE06": 2, "r²SCAN": 13}, "largest_force_ev_per_angstrom": 0.022, "relaxed_positions_of_atoms_that_moved_over_0.15_angstrom": {"N5": [7.33, 0.68, 3.95], "N30": [7.6, 9.61, 8.01], "O55": [7.46, 1.48, 1.49], "O57": [8.86, 8.95, 4.0], "O61": [6.7, 9.5, 5.45], "Si96": [6.37, 10.08, 6.88], "Si109": [7.31, 9.46, 3.82], "N110": [6.91, 9.5, 1.85]}}, {"charge": "−1", "unpaired_electrons": 0, "lowest_of_the_charges_tried_at_fermi_levels": "above 0.69 eV", "formation_energy_in_hse06_ev": 5.29, "formation_energy_in_r2scan_ev": 4.67, "correction_included_in_hse06_ev": 0.27, "bonds_of_the_added_N": "Si at 1.67, Si at 1.67, Si at 2.02 Å", "unpaired_electrons_tried_in_either_method": [0], "starts": {"HSE06": 1, "r²SCAN": 7}, "largest_force_ev_per_angstrom": 0.014, "relaxed_positions_of_atoms_that_moved_over_0.15_angstrom": {"N5": [7.33, 0.68, 3.95], "N30": [7.6, 9.61, 8.01], "O55": [7.42, 1.48, 1.51], "O57": [8.85, 8.93, 4.0], "O61": [6.7, 9.49, 5.45], "Si96": [6.37, 10.08, 6.88], "Si109": [7.3, 9.46, 3.83], "N110": [6.91, 9.49, 1.85]}}]}